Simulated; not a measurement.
{"formula": "Bi2RuO6", "space_group": "P4_2/mnm", "property": "band gap", "method": {"name": "HSE06, without phonons or spin–orbit coupling", "program": "dft", "known_error": "In our tests HSE06 left no gap in two magnets that are measured to have one of about 1 eV or more."}, "notes": ["The calculation keeps the crystal's symmetry, so it could miss a gap that needs orbitals or charges to order, or atoms to pair.", "Spin–orbit coupling, which is left out, can open a gap in a partly filled 4d or 5d shell.", "The remaining notes are on the crystal's structure and ground state.", "Without a U, r²SCAN can turn an insulating oxide or halide with moments into a metal.", "The magnetic orders were compared without spin–orbit coupling, which is strong on Ru, and can change which is lowest.", "r²SCAN can give a metal moments that are too large, or that the real one lacks, and can choose the wrong order."], "values": {"band_gap_eV": 0.0}, "structure": {"cell": {"a": 4.973, "c": 10.072}, "sites": [["Bi", "4e", 0, 0, 0.3338], ["Ru", "2a", 0, 0, 0], ["O", "4f", 0.2779, 0.2779, 0], ["O", "8j", 0.318, 0.318, 0.3528]], "relaxed_in": "r²SCAN", "starting_structure": "a calculated one from the Alexandria database"}, "ground_state": {"method": "r²SCAN", "program": "dft", "energy_above_hull_meV_per_atom": 67, "band_gap_eV": 0.0, "band_gap_with_spin_orbit_eV": 0.0, "magnetic_order": "antiferromagnetic"}, "notes_on_the_results": {"notes": ["The valence and conduction bands overlap, by at least 0.65 eV.", "The remaining notes are on the crystal's structure and ground state.", "The crystal lies 67 meV per atom above another structure of this formula, one built by analogy with a form of Bi₂WO₆, in space group C2/m."]}, "run_times": {"this_property": ["HSE06 single point with band energies, 2 runs (36 atoms, 32 k-points, bands at 3 k-points, spin-polarised): 12 to 13 min each on 32 vCPUs (AMD EPYC).", "PBEsol+U single point, 6 runs (36 atoms, 4 k-points, spin-polarised): 7 to 13 s each on 4 vCPUs, summing to 63 s.", "PBEsol+U search for the lowest filling of the orbitals (36 atoms, 4 k-points, spin-polarised, light settings): 29 s on 4 vCPUs (AMD EPYC 9R45).", "Together these used 14 vCPU-hours."]}}